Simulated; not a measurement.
{"formula": "Sn4BiSbTe2", "space_group": "P2/m", "property": "Bader charges", "method": {"name": "r²SCAN+rVV10, with Bader's analysis of the density", "program": "our DFT code", "known_error": "In our tests on over 100 crystals, our DFT code's and VASP's mean charges of an element differed by 0.01 e in the median, and by about 0.3 e at most, in perchlorates, where our DFT code's match a calculation with all the electrons."}, "notes": ["A Bader charge is not an oxidation state: in a salt it's usually smaller, and in an alloy it also counts how the atoms share the space.", "Our own script averages the atoms' charges, and gives any maximum of the density on a bond between two like atoms of a non-metal or metalloid to those atoms.", "Electrons between the atoms, as in an electride, count as an atom's unless the density has a maximum there.", "The values leave out spin–orbit coupling."], "structure": {"cell": {"a": 7.658, "b": 4.343, "c": 7.719, "beta": 109.2}, "sites": [["Sn", "2m", 0.2566, 0, 0.7606], ["Sn", "2n", 0.253, 0.5, 0.242], ["Bi", "1a", 0, 0, 0], ["Sb", "1e", 0.5, 0.5, 0], ["Te", "1f", 0, 0.5, 0.5], ["Te", "1g", 0.5, 0, 0.5]], "relaxed_in": "r²SCAN+rVV10", "starting_structure": "a calculated one from the Alexandria database"}, "values": {"mean_charges_e": {"Sn": 0.48, "Bi": -0.32, "Sb": -0.48, "Te": -0.56}, "mean_basin_volumes_Å3": {"Sn": 26.0, "Bi": 33.7, "Sb": 33.0, "Te": 35.8}}, "ground_state": {"method": "r²SCAN+rVV10", "program": "our DFT code", "energy_above_hull_meV_per_atom": 63, "magnetic_order": "none"}, "run_times": {"this_property": ["Our DFT code, r²SCAN+rVV10 single point with Bader charges (8 atoms, 384 k-points): 16 s on 16 vCPUs (AMD EPYC)."]}}